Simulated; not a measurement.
{"film": "amorphous Ga–Zn oxide (Ga:Zn = 2:1)", "defect": "one added H", "method": "Plane-wave PAW DFT in VASP 6.6.1, with the potentials In_d, Ga_d_GW, Zn, O and H, at 450 eV, in a periodic amorphous cell of about 72 metal atoms, made self-consistent at the one k-point (¼, ¼, ¼). Each run begins with a rough one in PBEsol, which in a charged cell gives a BRMIX warning, as it starts from neutral atoms. Every run is a single point at a structure that r²SCAN relaxed in our DFT code, in a cell that a learned potential had quenched. A defect's structure is a minimum from a search about one site. It needn't be the lowest there, nor its charge the stable one. The cell has one defect for about 100 O, and a uniform background cancels any charge. Its O are matched to the perfect film's by the least movement, which also names any vacant site, and a distance from the defect is from the nearest of that site and its H. r²SCAN and LAK are meta-GGAs, and HSE06 is a screened hybrid. A quadrupole coupling, as NMR sees it, is C_Q = eQV_zz/h, where V_zz is the largest principal value in size of the electric field gradient at the nucleus, with the atoms at rest and no spin. η is that tensor's asymmetry, from 0 to 1, and near 1 the sign of C_Q means little. Q is 2.85783 for ²H, −25.58 for ¹⁷O, 772 for ¹¹⁵In, 107 for ⁷¹Ga and 122 for ⁶⁷Zn, in mb (Pyykkö, Mol. Phys. 116, 1328, 2018), the last good to 8%. The cores are frozen, so their polarisation is left out. The atoms described are any H, any hydroxyl's O, the nearest metal to any H on metal and, where electrons are trapped, the nearby metal or pair of metals whose spheres gain most s electrons in r²SCAN. Beside an H, those must also match the metals that hold the electrons in our DFT code. If that leaves no O or no metal, the most changed one is added, which is that within 4 Å whose 1s level the defect moves most, up or down. In, Ga and Zn count as bonded to O within 2.65, 2.35 and 2.5 Å, and to H within 2.45, 2.2 and 2.25, and H to O within 1.3.", "film's_making": "The film is modelled by 8 cubic, periodic and stoichiometric cells of 168 atoms, with no surface and no hydrogen of their own. A learned potential cooled each from a melt, at 10 K/ps from 1,900 to 700 K, at no pressure. r²SCAN relaxed the cells to zero pressure, though a cube keeps a shear stress of about 1 GPa, and aged them: it put a vacancy (neutral, and +2) or a proton at each O, or a hydride beside each metal atom, relaxed, undid that and relaxed again, and kept any form that was over 0.04 eV lower with no O–O or metal–metal bond. A wider search can still find lower ones. A sputtered or ALD film isn't made so, and its structure may differ.", "known_errors": "Against PySCF's r²SCAN with all electrons in 11 small molecules, the gradients at In, Ga and Zn were on average 10 to 12% too small with the usual potentials, and 2 to 4% with semicore ones, which free the next s and p shells. With either they were about 4% too small at O, and 3% too large at H. In four cells of amorphous InGaZnO₄, semicore potentials raised In's by 10%, Ga's by 9% and Zn's by 4%. No value here is corrected for that. In five defects' cells with the usual potentials, a cutoff of 600 eV or four k-points moved an element's in r²SCAN by under 1% on average. No larger cell was tried, and no second code has repeated a film.", "lab_check": "Against seven measured couplings of Zn, Ga and O in crystalline oxides and hydroxides, r²SCAN's median miss was 20%, which misses our bar of 15%, LAK's 20% and HSE06's 18%. r²SCAN's were 20 to 26% too small at three Ga, 43% at the one Zn, and up to 17% too large at three O. With semicore potentials, which we tried afterwards, its median miss was 18%. We found none at In or H, or in a film.", "series": "Quadrupole couplings: added H atoms in amorphous Ga–Zn oxide (Ga:Zn = 2:1)", "cell": {"name": "cell 7, site 112", "atoms_with_no_defect": "Ga48 Zn24 O96", "side_Å": 12.9, "film's_density_g/cm³": 5.08}, "charge": "+1", "hydrogen_is": "a hydroxyl", "atoms_within_4_Å_of_the_defect_or_described_below,_by_their_numbers_in_this_cell,_xyz_in_Å": "H 168: 0.00 0.00 0.00; O 167: 0.17 -0.95 0.12; O 100: -0.29 2.29 0.10; Ga 13: 0.75 -1.56 -1.58; Zn 55: -1.72 -1.74 0.75; Zn 48: 0.82 -1.14 2.16; O 96: -2.70 -0.41 -0.26; O 86: 0.21 -0.34 -2.84; O 139: 1.01 0.94 2.59; Ga 10: -0.04 2.35 1.95; Zn 61: -2.74 0.94 1.08; O 112: 2.51 -0.99 -1.59; O 125: -1.11 -1.39 2.60; Zn 50: 0.68 2.81 -1.54; O 92: -1.71 1.60 2.52; Ga 26: -1.08 0.82 -3.33; Ga 27: -1.81 3.02 -0.81; O 134: -1.14 2.43 -2.47; O 108: 2.09 1.94 -2.45; Zn 51: 2.09 0.18 -3.12; O 82: 2.98 -1.12 2.06; O 138: 0.20 -3.18 -2.19; O 162: 3.64 1.48 0.17; O 146: -2.00 -3.40 -0.14; O 160: 1.45 -3.18 1.87", "nuclei": [{"nucleus": "²H of atom 168", "is": "a hydroxyl's H", "neighbours_(and_how_many_O_each_metal_has)": "nearest O at 0.977 and 2.31 Å; its O has Ga at 1.89 Å (4 O), Zn at 2.15 Å (4 O), Zn at 2.15 Å (5 O)", "C_Q_MHz": {"r²SCAN": 0.264, "LAK": 0.264, "HSE06": 0.265}, "η": {"r²SCAN": 0.08, "LAK": 0.08, "HSE06": 0.08}}, {"nucleus": "¹⁷O of atom 167", "is": "a hydroxyl's O", "neighbours_(and_how_many_O_each_metal_has)": "Ga at 1.89 Å (4 O), Zn at 2.15 Å (4 O), Zn at 2.15 Å (5 O); H at 0.977 Å", "from_the_defect_Å": 0.98, "in_the_perfect_film": "Ga at 1.79 Å (4 O), Zn at 1.89 Å (4 O), Zn at 1.98 Å (4 O)", "moved_from_there_Å": 0.65, "in_the_perfect_film_in_r²SCAN": {"C_Q_MHz": -4.41, "η": 0.81}, "C_Q_MHz": {"r²SCAN": -6.17, "LAK": -6.44, "HSE06": -6.18}, "η": {"r²SCAN": 0.83, "LAK": 0.74, "HSE06": 0.86}}, {"nucleus": "⁶⁷Zn of atom 55", "is": "the most changed metal within 4 Å", "neighbours": "O at 1.91, 1.94, 1.98 and 2.15 Å; nearest metal Zn at 2.89 Å", "from_the_defect_Å": 2.56, "in_the_perfect_film": "O at 1.92, 1.95, 1.98 and 2.06 Å; nearest metal Zn at 2.82 Å", "moved_from_there_Å": 0.12, "in_the_perfect_film_in_r²SCAN": {"C_Q_MHz": 16.6, "η": 0.37}, "C_Q_MHz": {"r²SCAN": 29.2, "LAK": 29.9, "HSE06": 29.9}, "η": {"r²SCAN": 0.3, "LAK": 0.29, "HSE06": 0.31}}], "other_atoms_within_4_Å": {"columns": "the atom (and its neighbours), its distance from the defect in Å, C_Q in MHz in the perfect film in r²SCAN, the same here in r²SCAN, LAK and HSE06, and η here in r²SCAN", "rows": ["O 100 (Ga2Zn) 2.31 5.27 4.23 3.92 4.38 0.89", "Ga 13 (4 O) 2.34 18.6 -16.1 -16.2 -16.9 0.07", "Zn 48 (5 O, was 4 O) 2.58 34.8 19.8 20.3 20.2 0.57", "O 96 (GaZn2) 2.75 -5.17 -5.34 -5.02 -5.56 0.83", "O 86 (Ga2Zn) 2.87 5.18 4.85 4.55 5.03 0.91", "O 139 (Ga2Zn) 2.93 6.43 6.46 6.18 6.59 0.24", "Ga 10 (4 O) 3.05 -13.2 11.8 12.1 12.2 0.80", "Zn 61 (4 O) 3.09 -27.1 -23.4 -23.7 -24.8 0.50", "O 112 (Ga2Zn) 3.13 3.03 3.70 3.48 3.83 0.84", "O 125 (Zn4) 3.15 1.69 1.91 1.89 1.94 0.97", "Zn 50 (4 O) 3.28 28.1 22.1 22.5 22.7 0.87", "O 92 (GaZn3) 3.44 3.68 3.57 3.35 3.68 0.37", "Ga 26 (4 O) 3.60 19.3 21.9 21.9 22.5 0.35", "Ga 27 (4 O) 3.61 20.7 21.3 21.3 22.3 0.46", "O 134 (Ga2Zn, was Ga2Zn2) 3.65 -3.75 -4.65 -4.41 -4.85 0.30", "O 108 (GaZn3) 3.76 3.76 3.89 3.69 4.03 0.26", "Zn 51 (4 O) 3.76 16.1 18.3 18.7 18.7 0.63", "O 82 (Ga3Zn) 3.79 3.44 2.47 2.33 2.58 0.93", "O 138 (Ga2Zn) 3.87 4.69 5.21 4.87 5.38 0.42", "O 162 (Ga2Zn) 3.94 -4.40 -4.45 -4.13 -4.64 0.70", "O 146 (GaZn2) 3.95 5.73 6.12 5.72 6.29 0.37", "O 160 (Ga2Zn, was Ga2) 3.97 -5.15 5.30 4.89 5.50 0.67"]}, "run_times": ["r²SCAN ground state, with core levels and field gradients, in VASP, 2 runs (168 to 169 atoms): 353 to 568 s each on 16 vCPUs (AMD EPYC).", "LAK ground state, with core levels and field gradients, in VASP (169 atoms): 879 s on 16 vCPUs (AMD EPYC).", "HSE06 ground state, with core levels and field gradients, in VASP (169 atoms): 3,429 s on 16 vCPUs (AMD EPYC)."]}